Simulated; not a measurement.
{"material": "amorphous La₆₅Al₃₅ oxide", "nominal_atomic_percent": {"Al": 14.0, "La": 26.0, "O": 60.0}, "how_its_cells_were_made": "The learned potential PET-MAD-S 1.6 cooled 6 melts of about 100 atoms (starting temperature 3800 to 4100 K) at 83 to 89 K/ps, with its pressure corrected to DFT's, to 45% of their starting temperature, and then to 300 K in a few ps. VASP, in r²SCAN+rVV10 without spin, then relaxed each glass's atoms and volume at 0 K. Springs kept the hot anions from pairing. So fast a quench leaves more disorder than a real glass has, and the composition may really crystallise or unmix.", "cell": "Number 1 of 6. One cell's values scatter about the glass's.", "atoms_in_the_cell": {"Al": 14, "La": 26, "O": 60}, "structure": {"method": "A learned potential's quench, last relaxed in r²SCAN+rVV10 by our DFT code.", "cubic_cell_side_angstrom": 11.53, "positions_angstrom": {"Al": [[1.9, 5.2, 3.53], [2.02, 5.88, 0.66], [10.33, 5.81, 11.18], [0.48, 1.6, 7.56], [5.77, 8.87, 10.53], [6.38, 7.51, 1.9], [10.96, 6.13, 7.8], [3.52, 10.9, 9.74], [4.61, 2.62, 2.2], [6.98, 4.27, 2.31], [3.56, 0.72, 3.58], [4.98, 4.34, 4.7], [0.07, 2.69, 4.59], [1.65, 2.76, 2.01]], "La": [[5.41, 5.49, 10.93], [5.53, 2.09, 7.83], [8.54, 0.08, 9.35], [6.05, 5.51, 7.53], [2.34, 4.26, 6.61], [9.45, 2.46, 1.4], [11.1, 9.97, 7.9], [4.46, 7.43, 4.73], [2.82, 3.07, 10.23], [6.27, 10.57, 3.39], [8.72, 4.53, 5.41], [5.9, 1.08, 11.51], [8.51, 7.62, 9.23], [2.53, 10.88, 6.18], [8.72, 0.78, 5.98], [8.93, 9.63, 1.18], [0.51, 7.72, 5.32], [0.18, 0.29, 11.23], [11.45, 10.88, 3.32], [8.95, 3.58, 9.22], [6.1, 9.68, 7.41], [0.42, 8.37, 11.1], [2.96, 7.65, 8.31], [10.09, 6.56, 2.58], [3.07, 9.66, 1.33], [8.59, 8.52, 5.29]], "O": [[6.13, 9.04, 5.19], [6.2, 5.56, 5.07], [10.41, 8.79, 3.31], [5.66, 3.49, 3.32], [9.81, 6.5, 4.81], [0.97, 8.48, 8.93], [2.96, 5.33, 10.83], [9.87, 2.55, 4.84], [10.02, 4.72, 7.36], [4.41, 0.28, 5.03], [1.09, 6.16, 7.19], [0.93, 1.76, 5.82], [4.52, 3.43, 6.11], [10.19, 10.01, 10.3], [7.12, 1.88, 9.69], [0.28, 6.04, 0.51], [2.78, 8.56, 5.92], [3.83, 10.1, 8.19], [2.12, 10.49, 10.72], [5.1, 7.6, 9.45], [4.5, 3.07, 0.54], [0.89, 4.27, 4.63], [1.32, 2.96, 8.32], [1.18, 6.76, 3.39], [10.28, 7.7, 7.26], [7.13, 10.96, 1.15], [1.99, 4.53, 1.9], [6.51, 7.87, 0.2], [7.45, 3.4, 7.15], [4.11, 1.05, 9.69], [2.37, 11.01, 3.37], [0.67, 9.96, 1.29], [10.28, 1.18, 7.8], [9.6, 7.36, 0.22], [4.82, 0.8, 2.29], [4.76, 4.07, 9.08], [10.57, 6.19, 9.52], [10.12, 0.15, 1.55], [7.79, 8.1, 2.75], [3.95, 6.2, 6.85], [1.52, 2.09, 0.43], [0.24, 2.21, 2.89], [2.49, 7.58, 0.7], [0.29, 10.06, 5.63], [4.69, 10.19, 10.97], [3.5, 5.21, 4.23], [7.16, 2.84, 1.27], [6.85, 0.32, 7.31], [7.29, 7.55, 7.28], [9.79, 1.61, 10.67], [1.29, 0.13, 8.08], [8.59, 4.56, 2.93], [8.38, 10.85, 4.24], [3.04, 2.37, 3.07], [8.85, 10.15, 7.16], [6.18, 5.74, 1.76], [7.45, 5.53, 9.55], [5.01, 8.48, 2.57], [7.12, 9.63, 9.64], [9.61, 4.3, 11.48]]}}, "density": {"method": "The volume that VASP's r²SCAN+rVV10 gave after the learned potential's quench.", "known_error": "It was 4% from the measured density (root mean square) in 45 oxide glasses and dense films.", "g_per_cm3": 5.36}, "thermal_conductivity": {"method": "Calculated by the harmonic theory of Allen and Feldman, in r²SCAN+rVV10 without spin, by our plane-wave PAW DFT code. That relaxed the cell's atoms again at its volume, to 0.003 eV/Å, and found its force constants by perturbation theory, at 500 eV and Γ. They were interpolated to 4×4×4 wavevectors, with the long-ranged forces of the Born charges. A mode's diffusivity sums its couplings to the others by the heat flux, and we gave that sum's delta function a Gaussian's standard deviation of 0.95 meV, which is four spacings of the lower half of the modes. The modes have Bose–Einstein statistics, and the structure is frozen at every temperature. Anharmonicity, the long free paths of sound waves, any electrons' heat and a film's interfaces are left out.", "known_error": "It usually reads low, and it failed its check on films. For about 55 bulk oxide glasses at room temperature, it gave a median 0.8 of the measured value, and 0.65 to 1.1 for eight in ten. About a quarter of those were measured as diffusivities, which we multiplied by our own heat capacities. For 19 oxide and nitride films the median was 0.8 too, but that range was 0.5 to 1.6, and it predicted the changes between one laboratory's films no better than assuming none. In–Zn and In–Ga–Zn oxides read 0.45 to 0.75, and no oxide of Hf or Zr could be checked. Other temperatures are nearly unchecked, and the cold values can be much lower still, as Si₃N₄'s was at 100 K.", "at_300_k_w_per_m_k": 0.764, "along_x_y_and_z_at_300_k_w_per_m_k": [0.76, 0.757, 0.774], "by_temperature_w_per_m_k": {"100 K": 0.415, "150 K": 0.559, "200 K": 0.656, "250 K": 0.72, "300 K": 0.764, "400 K": 0.816, "500 K": 0.844, "600 K": 0.86}}, "dielectric_response": {"method": "Perturbation theory in r²SCAN+rVV10 by our DFT code, on a shifted 2×2×2 mesh, with the ions' part from the harmonic modes at Γ. One soft mode can dominate that part in a cell.", "known_error": "These weren't themselves checked against measurements. In 356 oxide cells both constants were a median 2% above those of a method in VASP, whose static constant erred by about 25% against measured oxides. That one was 1.6 to 1.8 times too high for five of nine films with much La or Zr, and only 0.4 to 0.6 of the four highest measured constants, those of Nb₂O₅, SrTa₂O₆, LaLuO₃ and a bismuth borate.", "electronic_dielectric_constant": 3.78, "static_dielectric_constant": 21.4, "mean_born_charges_e": {"Al": 2.7, "La": 3.96, "O": -2.35}}, "run_times": ["r²SCAN+rVV10 relaxation, perturbation theory with a field and Allen–Feldman sums in our DFT code (100 atoms): 607 s on 16 vCPUs (AMD EPYC)."]}